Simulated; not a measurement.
{"formula": "Sr3Au4Zn7", "space_group": "C2/m", "property": "Mössbauer parameters", "of": {"nucleus": "197Au"}, "method": {"name": "r²SCAN", "program": "dft", "known_error": "Those of linear gold(I) were 11 to 38% too small, and those of square-planar gold(III) up to 1.9 mm/s off, most of all where the measured one is near zero."}, "notes": ["Spin–orbit coupling is left out, which can move the gradients at and beside Au. In our tests it moved some heavy elements' by next to nothing, and Bi's in Bi₂Se₃ by over half.", "The line was fitted to shifts from −1.47 to +2.45 mm/s, so one outside that range may be further off."], "structure": {"cell": {"a": 16.373, "b": 4.39, "c": 9.438, "beta": 121.21}, "sites": [["Sr", "2a", 0, 0, 0], ["Sr", "4i", 0.2937, 0, 0.3186], ["Au", "4i", 0.125, 0, 0.8305], ["Au", "4i", 0.3607, 0, 0.7345], ["Zn", "2c", 0, 0, 0.5], ["Zn", "4i", 0.1082, 0, 0.3859], ["Zn", "4i", 0.3221, 0, 0.9843], ["Zn", "4i", 0.4916, 0, 0.3162]], "relaxed_in": "r²SCAN", "starting_structure": "a calculated one from the Alexandria database"}, "values": {"sites": {"Au1": {"isomer_shift_mm_per_s": null, "quadrupole_splitting_mm_per_s": 2.84, "Vzz_1e21_V_per_m2": 26.8, "asymmetry": 0.04, "Vzz_axis": "at 76° to its shortest bond (to Zn)"}, "Au2": {"isomer_shift_mm_per_s": null, "quadrupole_splitting_mm_per_s": 3.6, "Vzz_1e21_V_per_m2": 31.5, "asymmetry": 0.7, "Vzz_axis": "at 87° to its shortest bond (to Zn)"}}}, "ground_state": {"method": "r²SCAN", "program": "dft", "energy_above_hull_meV_per_atom": 31, "magnetic_order": "none"}, "notes_on_the_results": {"notes": ["The parameters are for atoms at rest. Velocities are for the γ ray of 77.3 keV. The splitting has the sign of eQVzz, for the ground level's tabulated quadrupole moment Q of +547 mb (Stone, IAEA, INDC(NDS)-0833, 2021). A site's number counts its element's sites in the structure's order.", "At Au1 the isomer shift comes out as +4.89 mm/s.", "At Au2 the isomer shift comes out as +5.61 mm/s.", "By Löwdin's projections in the DFT code, Au1's d orbitals hold 9.75 electrons, and dxy + dx²−y² − (dxz + dyz)/2 − dz² is −0.01, with z along the axis of Vzz; Au2's d orbitals hold 9.72 electrons, and dxy + dx²−y² − (dxz + dyz)/2 − dz² is −0.02, with z along the axis of Vzz. These counts move charge from anions to cations, so they compare only between sites with like neighbours, and to about 0.03 electron. A positive imbalance makes Vzz more positive, but uneven p orbitals, which aren't counted, often outweigh it.", "The isomer shift is against a source in Pt, from the density at the nucleus by a straight line that is fitted to the measured shifts of 12 sites. It misses those by nearly a fifth of their range, so the shift isn't given as a value."]}, "run_times": {"this_property": ["r²SCAN single point with electric field gradients (14 atoms, 675 k-points): 22 s on 16 vCPUs (Intel Xeon).", "r²SCAN single point with electric field gradients on a coarser k-mesh as a check (14 atoms, 324 k-points): 2.3 min on 4 vCPUs (Intel Xeon).", "r²SCAN single point (14 atoms, 324 k-points): 29 s on 16 vCPUs (AMD EPYC).", "Together these used 23 vCPU-minutes."]}}